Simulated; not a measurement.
{"material": "Cu₆Sn₅ with Fe on 5 of 12 Cu sites and Pb on 5 of 10 Sn sites", "family": "alloyed compounds of solder joints and wire bonds", "design": {"compound": "Cu6Sn5", "pad_additive": "Fe", "pad_percent": 40, "solder_additive": "Pb", "solder_percent": 50}, "formula": "Cu7Fe5Sn5Pb5", "started_from": "a measured structure of the plain compound (Larsson et al., Acta Crystallographica B, 1994; Crystallography Open Database 2101211)", "space_group_of_that_start": "C2/c", "method": "r²SCAN, at 0 K, with the cell and atoms relaxed and without spin–orbit coupling", "check_against_measurements": {"summary": "For plain compounds the change of volume passed its check against diffraction, where differences between two missed by 1.6 percentage points (root mean square, 106 crystals), or 2.1 for those of Fe and Co (19). So did an additive's effect on it in alloys without Fe or Co, missing by 0.8 in 10 series. The heat was compared with calorimetry on 52 crystals, and on 11 additions, whose effects it missed by 3.7 kJ for each mole of atoms, against a bar of 2.5, and the energy above rivals is unchecked.", "properties": {"change of volume": {"bar": "missed, with an error in an additive's effect of 1.01 percentage points in alloys with Fe or Co, the only ones that missed, against a bar of 1 and 1.7 for predicting no change", "least_change_taken_as_resolved": "2.2 percentage points"}, "heat of reaction": {"bar": "missed, with an error in a change of 11 kJ for each mole of atoms, against a bar of 8 and 27 for predicting no change", "least_change_taken_as_resolved": "11.1 kJ/mol of atoms"}}}, "warnings": "The compound is in the lowest of the ordered structures that were tried, which isn't always the one that is known, and it may form only when hot or under pressure. Most measured compounds of Cu, Ni, Fe and Co give out more heat than is calculated, so a positive heat needn't mean that one doesn't form. The rivals are the elements and a list of binary compounds, calculated in the same way, with no solid solutions or ternary compounds. Phonons aren't tested.", "volume_change_on_forming_from_the_solid_elements_percent": -5.39, "heat_of_formation_kJ_per_mole_of_atoms": 13.25, "energy_above_its_rivals_kJ_per_mole_of_atoms": 15.53, "rivals_lowest_mixture_by_shares_of_the_atoms": {"Cu": 0.091, "Fe": 0.227, "Pb": 0.227, "CuSn": 0.455}, "largest_move_of_an_atom_on_relaxing_angstrom": 0.18, "largest_strain_of_the_cells_shape_percent": 1.1, "passes_the_test_of_stability": false, "test_of_stability": "On relaxing, no atom moves by over 0.6 Å and the cell's shape strains by at most 12%. The crystal also lies at most 5 kJ for each mole of atoms above its rivals, or, if the compound without additives already lies above its own rivals, at most 5 kJ more than that.", "volume_cubic_angstrom_per_atom": 18.601, "density_g_per_cm3": 9.551, "structure_before_relaxing": {"cell_angstrom": [[6.6, 0.0, 0.0], [2.5915, 6.0699, 0.0], [1.2553, 0.829, 9.7062]], "symbols": ["Cu", "Cu", "Fe", "Fe", "Cu", "Fe", "Fe", "Fe", "Cu", "Cu", "Cu", "Cu", "Pb", "Sn", "Sn", "Sn", "Pb", "Pb", "Pb", "Sn", "Pb", "Sn"], "fractional_positions": [[0.0, 0.0, 0.0], [-0.0, 0.0, 0.5], [0.1667, 0.8333, 0.25], [0.8333, 0.1667, 0.75], [0.3862, 0.4138, 0.2], [0.6138, 0.5862, 0.8], [0.5862, 0.6138, 0.3], [0.4138, 0.3862, 0.7], [0.811, 0.7972, 0.8917], [0.189, 0.2028, 0.1083], [0.2028, 0.189, 0.6083], [0.7972, 0.811, 0.3917], [0.8057, 0.1943, 0.25], [0.1943, 0.8057, 0.75], [0.2389, 0.5445, 0.4666], [0.7611, 0.4555, 0.5334], [0.4555, 0.7611, 0.0334], [0.5445, 0.2389, 0.9666], [0.9551, 0.6217, 0.1442], [0.0449, 0.3783, 0.8558], [0.3783, 0.0449, 0.3558], [0.6217, 0.9551, 0.6442]]}, "structure_after_relaxing": {"cell_angstrom": [[6.6764, 0.0356, -0.0418], [2.6542, 6.1779, -0.0126], [1.2121, 0.8549, 9.9371]], "symbols": ["Cu", "Cu", "Fe", "Fe", "Cu", "Fe", "Fe", "Fe", "Cu", "Cu", "Cu", "Cu", "Pb", "Sn", "Sn", "Sn", "Pb", "Pb", "Pb", "Sn", "Pb", "Sn"], "fractional_positions": [[0.00628, 0.00237, -0.01431], [-0.01015, 0.00147, 0.51146], [0.17416, 0.8265, 0.25659], [0.82728, 0.17627, 0.74628], [0.37222, 0.41647, 0.20993], [0.62646, 0.56739, 0.78798], [0.56223, 0.62804, 0.29833], [0.42992, 0.38186, 0.70295], [0.82612, 0.79602, 0.87856], [0.18897, 0.18919, 0.1035], [0.19163, 0.20169, 0.61079], [0.80967, 0.79665, 0.40212], [0.81072, 0.19546, 0.25544], [0.19809, 0.80971, 0.74337], [0.23213, 0.56058, 0.47488], [0.75749, 0.45211, 0.53047], [0.4533, 0.75699, 0.02662], [0.54811, 0.2339, 0.96981], [0.94497, 0.63717, 0.14227], [0.06063, 0.36775, 0.85161], [0.36331, 0.05753, 0.3618], [0.62648, 0.94485, 0.64954]]}, "additives_sites": "One ordered arrangement, the lowest that the learned potential PET-MAD found on relaxing candidates. It also gave the starting volume.", "moments_from_a_parallel_start_bohr_magnetons": [0.01, 0.0, 2.68, 2.68, 0.0, 2.73, 2.78, 2.7, -0.01, -0.01, -0.01, 0.01, -0.01, -0.04, -0.03, -0.05, -0.02, -0.02, -0.03, -0.05, -0.03, -0.05], "run_times": ["search of arrangements with the learned potential PET-MAD (22 atoms): 129 s on 16 vCPUs (AMD EPYC).", "r²SCAN relaxation of the cell, 2 runs (22 atoms): 2,282 to 2,867 s each on 16 vCPUs (AMD EPYC, Intel Xeon).", "r²SCAN relaxation of the cell, 2 runs (22 atoms): 2,034 to 2,715 s each on 60 vCPUs (AMD EPYC)."]}